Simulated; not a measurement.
{"formula": "Ba3Pb2(BO3)3Cl", "space_group": "C222_1", "property": "elastic stiffness", "method": {"name": "r²SCAN, from the stresses under strains of about 1% with the atoms relaxed, at 0 K", "program": "dft", "known_error": "In our tests of r²SCAN on semiconductors and insulators without moments, the bulk modulus was typically 6% from the measured one (167 crystals), and the shear modulus 4%, mostly too high (57)."}, "notes": ["The constants are the independent ones, in Voigt's notation, with x along a and y in the plane of a and b.", "The first three moduli are a polycrystal's, as Hill's means of Reuss's and Voigt's bounds, and they give the sound speeds and the Debye temperature. The hydrostatic bulk modulus is a single crystal's, in the limit of zero pressure. The minimum conductivity is Cahill's estimate of what vibrations alone would carry in the same solid fully disordered, at high temperature, and isn't the crystal's.", "An elastically stable crystal can still have unstable vibrations.", "The values leave out spin–orbit coupling.", "The remaining notes are on the crystal's structure and ground state.", "The gap in r²SCAN is typically 20 to 30% too narrow, by our tests.", "With spin–orbit coupling a gap in r²SCAN is usually too narrow, so it needn't be nearer the real one than the gap without."], "structure": {"cell": {"a": 10.508, "b": 14.358, "c": 7.968}, "sites": [["Ba", "4a", 0.2347, 0, 0], ["Ba", "4b", 0, 0.3484, 0.25], ["Ba", "4b", 0, 0.6437, 0.25], ["Pb", "8c", 0.1468, 0.1206, 0.4227], ["B", "4a", 0.6241, 0, 0], ["B", "8c", 0.2093, 0.2166, 0.0429], ["O", "4a", 0.493, 0, 0], ["O", "8c", 0.1331, 0.1623, 0.1448], ["O", "8c", 0.163, 0.3016, 0.9888], ["O", "8c", 0.1714, 0.3129, 0.4953], ["O", "8c", 0.1883, 0.4917, 0.8482], ["Cl", "4b", 0, 0.9421, 0.25]], "relaxed_in": "r²SCAN", "starting_structure": "a measured one from the Crystallography Open Database"}, "values": {"bulk_modulus_GPa": 54.6, "shear_modulus_GPa": 24.3, "young_modulus_GPa": 63.5, "poisson_ratio": 0.31, "elastically_stable": true, "elastic_constants_GPa": {"C11": 90.6, "C12": 32.9, "C13": 45.9, "C22": 72.2, "C23": 45.3, "C33": 85.7, "C44": 28.4, "C55": 31.6, "C66": 23.5}, "density_g_per_cm3": 5.74, "hydrostatic_bulk_modulus_GPa": 54.0, "bulk_modulus_bounds_GPa": [54.0, 55.2], "shear_modulus_bounds_GPa": [23.6, 25.0], "universal_anisotropy_index": 0.31, "bulk_over_shear_modulus": 2.25, "young_moduli_along_x_y_z_GPa": [64.5, 47.1, 48.8], "linear_compressibilities_along_x_y_z_per_TPa": [5.89, 8.71, 3.91], "longitudinal_sound_speed_km_per_s": 3.89, "transverse_sound_speed_km_per_s": 2.06, "mean_sound_speed_km_per_s": 2.3, "debye_temperature_K": 268, "minimum_lattice_thermal_conductivity_W_per_m_K": 0.68}, "ground_state": {"method": "r²SCAN", "program": "dft", "energy_above_hull_meV_per_atom": 0, "magnetic_order": "none"}, "run_times": {"this_property": ["r²SCAN relaxation in a fixed cell for the elastic constants, 7 runs (36 atoms, 36 k-points): from 30 s (3 steps) to 82 s (6 steps) on 16 vCPUs (AMD EPYC), summing to 7.8 min."]}}